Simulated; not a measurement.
{"formula": "Y2PtCu3", "space_group": "Pmm2", "property": "optical response and colour of a metal", "method": {"name": "r²SCAN", "program": "dft", "known_error": "In our tests on 21 metals, its reflectance near 633 nm missed the measured one by 4 percentage points in the median, but by 19 to 28 in copper, TiN and AuAl₂, and in an earlier test by 38 in VN."}, "notes": ["The spectrum is that of independent particles, without local fields or spin–orbit coupling. The free electrons' damping isn't calculated, but taken as 0.1 eV. The transitions between bands are smeared by 0.1 eV, and their lifetimes, which would smooth peaks and dips, are left out.", "A reflectance is a flat surface's at normal incidence, and the colour is that of its mirror reflection in daylight. They and ε are means over polarisations. The film is free-standing and has that mean ε, and the sunlight is AM1.5G. The sphere is far smaller than the wavelength, and a value for a range is a mean over photon energy. The dip is the lowest clear local minimum from 390 to 750 nm, and its place is only rough.", "r²SCAN puts the filled d bands of Cu too high, so any transitions from them begin too low, in a true metal by some tenths of an eV.", "The lowest plasmon is taken as the first energy at which ε₁ rises through zero with an ε₂ under 2, or under 5 if that zero is sharp. The strongest peak of energy loss can lie far higher. Over 8 eV ε₁ often grazes zero, so the plasmon can be many eV wide, and another zero could have counted. Its energy hasn't been tested against measurement."], "structure": {"cell": {"a": 3.61, "b": 4.243, "c": 7.345}, "sites": [["Y", "1a", 0, 0, 0], ["Y", "1b", 0, 0.5, 0.4857], ["Pt", "1c", 0.5, 0, 0.3291], ["Cu", "1c", 0.5, 0, 0.6724], ["Cu", "1d", 0.5, 0.5, 0.1456], ["Cu", "1d", 0.5, 0.5, 0.822]], "relaxed_in": "r²SCAN", "starting_structure": "a calculated one from the Alexandria database"}, "values": {"unscreened_plasma_energy_of_free_electrons_eV": 4.78, "least_unscreened_plasma_energy_over_polarisations_eV": 3.94, "polarisation_of_plasmon_and_onset": "along b", "lowest_plasmon_eV": 12.11, "interband_onset_eV": null, "reflectance_percent": {"450 nm": 49, "550 nm": 46, "633 nm": 64, "650 nm": 66}, "permittivity_at_633_nm": {"ε1": -7.5, "ε2": 9.9}, "dip_in_reflectance": {"wavelength_nm": 550, "reflectance_percent": 46}, "interband_ε2": {"0.5 eV": 74, "0.75 eV": 50, "1 eV": 38, "1.25 eV": 28, "1.5 eV": 18, "2 eV": 9.2, "3 eV": 12, "5 eV": 5.4}, "plasmonic_quality_−ε1/ε2_at_633_nm": 0.76, "colour_CIELAB": {"L*": 76, "a*": 9, "b*": 0, "C*": 9}, "sunlight_absorbed_by_an_opaque_piece_percent": 35, "daylight_through_a_10_nm_film_percent": 38, "width_of_hyperbolic_range_eV": 0.0, "absorption_of_a_small_sphere_in_water_um2_per_um3": {"400 to 700 nm": 22, "700 to 1350 nm": 4.7}, "mean_interband_ε2_from_800_to_2500_nm": 39}, "ground_state": {"method": "r²SCAN", "program": "dft", "energy_above_hull_meV_per_atom": 71, "magnetic_order": "none"}, "notes_on_the_results": {"notes": ["The free electrons' plasma energy is 4.78 eV (3.9 along a, 5.2 along b and 5.1 along c). The plasmon is given for light polarised along b, where the crystal conducts best. With the transitions between bands, the lowest plasmon lies at 12.11 eV, where that polarisation's ε₁ rises through zero and ε₂, with the free electrons' part, is 1.0.", "Up to 8 eV, the mean ε₂ of the transitions between bands has a local peak of 13 at 2.8 eV. For light polarised along b, the ε₂ of the transitions between bands is already over 1 at 0.3 eV, the lowest energy that is looked at, so no onset is given. A clear window, in which it stays under 1 just above the plasmon, is looked for only where the plasmon lies under 5 eV.", "At 633 nm, depending on the polarisation, it reflects 59% along a, 63% along b and 69% along c, a contrast of 10 points.", "Between 0.5 and 5 eV, a small sphere of it in water absorbs with its most prominent peak at 2.09 eV, where its cross-section for each volume is 25 μm² per μm³ and ε is −4.0 + 7.4i. By 5 eV that cross-section has risen further, to 88. The sphere's plasmon needs ε₁ near −3.5 and a small ε₂.", "From 2.45 eV to 2.78 eV, ε₁ is negative for one polarisation and positive for another. But to count as hyperbolic it has to be larger in size than ε₂ in both, and no such range is 0.05 eV wide. Within that stretch it comes nearest at 2.68 eV, where ε is 0.35 + 12i along a, −2.4 + 13i along b and −2.7 + 12i along c."]}, "run_times": {"this_property": ["r²SCAN single point with independent-particle optics (6 atoms, 480 k-points, 120-point k-mesh for the optics, 101 bands, k·p interpolation between the k-points): 69 s on 4 vCPUs (Intel Xeon)."]}}